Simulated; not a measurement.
{"formula": "ZrVCo", "space_group": "Amm2", "property": "magnetic moments under pressure", "method": {"name": "r²SCAN, from cells of slightly less and more volume with the shape and atoms relaxed, at 0 K", "program": "dft", "known_error": "In our tests of r²SCAN on three strongly magnetic metals, the net moment's fall with pressure was within 12% of the measured one in two of them, but three times too small in YFe₂, and in 29 crystals whose d ln m/d ln V was 1 or more, another meta-GGA found no magnetic order in half, and typically differed by a factor of two in the rest."}, "notes": ["The remaining notes are on the crystal's structure and ground state.", "r²SCAN puts the magnetic metals Cr, Fe and Co too low in energy beside many of their compounds, so one that has been made can seem unstable, most of all where that element is among its competing phases."], "caution": "Some of these results are doubtful; see the notes after them.", "values": {"log_moment_slope_with_log_volume": null, "hydrostatic_bulk_modulus_GPa": 142}, "structure": {"cell": {"a": 8.005, "b": 5.104, "c": 8.799}, "sites": [["Zr", "4c", 0.1964, 0, 0], ["Zr", "4c", 0.3221, 0, 0.3307], ["V", "4c", 0.2636, 0, 0.6633], ["V", "4d", 0, 0.2461, 0.2571], ["Co", "2a", 0, 0, 0.5032], ["Co", "2b", 0.5, 0, 0.8369], ["Co", "4e", 0.5, 0.2459, 0.08]], "relaxed_in": "r²SCAN", "starting_structure": "a calculated one from the Materials Project"}, "ground_state": {"method": "r²SCAN", "program": "dft", "energy_above_hull_meV_per_atom": 61, "magnetic_order": "antiferromagnetic"}, "notes_on_the_results": {"notes": ["Those differ slightly, which adds to the error of any difference between the runs, and can by itself fail a check.", "With 2% less and more volume (steps of 0.02 in ln V), and the shape and atoms relaxed, in the same magnetic order, the pressure changes by +3.07 and −2.62 GPa, which is a bulk modulus of 142 GPa. Each 1% of volume changes a by 0.36%, b by 0.41% and c by 0.24%.", "The integral of the spin density's size, which is 0.31 μB per atom, changes by −43.51% when squeezed and by +46.42% when stretched, but some spins turn over, so no slope is given.", "Its elastic constants didn't settle whether the structure is mechanically stable, and these results are for it with its symmetry kept.", "The remaining notes are on the crystal's structure and ground state.", "Learned potentials relaxed some other structures of this formula and put them higher, and DFT didn't calculate them, so one may still be lower.", "DFT often gives a metal weak moments that the real one lacks, so this one's may not be real.", "In its magnetic order, a distortion strains the crystal by up to 0.2%, which is averaged out in the structure that is given."]}, "run_times": {"this_property": ["r²SCAN relaxation in a fixed cell, 8 runs (24 atoms, 240 k-points, spin-polarised): from 4.5 min (2 steps) to 13 min (5 steps) on 16 vCPUs, summing to 61 min.", "r²SCAN relaxation in a fixed cell, with its SCF unconverged (24 atoms, 240 k-points, spin-polarised): 20 min on 16 vCPUs (AMD EPYC).", "r²SCAN relaxation in a fixed cell (24 atoms, 240 k-points, spin-polarised, 7 steps): 4.1 h on 32 vCPUs (Intel Xeon).", "Together these used 153 vCPU-hours."]}}